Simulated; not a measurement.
{"formula": "Cs2NaFeCl6", "space_group": "Fm-3m", "property": "the electronic and static permittivities, Born charges and optical vibrations at Γ", "method": {"name": "the dielectric response, starting from the crystal as relaxed in RPBE", "program": "our DFT code", "run_in": "RPBE", "as_run": ["Our DFT code calculated the response to a field and the vibrations at Γ by perturbation theory in RPBE, for the relaxed crystal, in its magnetic order and averaged over that order's domains."], "by_quantity": ["birefringence: RPBE, of the electrons alone, at long wavelengths; in size", "refractive index: RPBE, of the electrons alone, at long wavelengths"], "in_general": "Perturbation theory gives the electronic permittivity and, except in most magnets, the Born charges. Where it can't take the ground state's functional, another stands in. Harmonic vibrations give the ions' part. Against measurements, r²SCAN's electronic permittivity was typically 5% off (HSE06's 2%), at worst 31% high or 66% low, and the top frequency 3%. Across 120 crystals, r²SCAN's static permittivity was typically 4% off below 20, and 21% above. Our DFT code gives the electrons' response and force constants. A repeat uses VASP. Our own scripts take slopes where runs give only forces or Berry phases, impose symmetry and sum rules, find the modes, and apply Gonze and Lee's formulas.", "caveats": ["In our tests r²SCAN's ε∞ was 7% above measurement in GaAs, but 29% in Cu₂O, whose band edge has d states."]}, "notes": ["Our DFT code calculated the response to a field and the vibrations at Γ by perturbation theory in RPBE, for the relaxed crystal, in its magnetic order and averaged over that order's domains."], "caution": "Some of these results are doubtful; see the notes after them.", "structure": {"cell": {"a": 10.856}, "sites": [["Cs", "8c", 0.25, 0.25, 0.25], ["Na", "4a", 0, 0, 0], ["Fe", "4b", 0.5, 0.5, 0.5], ["Cl", "24e", 0.2734, 0, 0]], "relaxed_in": "RPBE", "starting_structure": "a measured one from the Crystallography Open Database"}, "values": {"electronic_permittivity": 3.11, "static_permittivity": 15.2, "refractive_index": 1.762, "birefringence": 0, "lowest_optical_vibration_at_Γ_in_cm⁻¹": 40, "highest_vibration_at_Γ_without_the_longitudinal_shift_in_cm⁻¹": 248, "highest_vibration_at_Γ_with_the_longitudinal_shift_in_cm⁻¹": 248}, "notes_on_the_results": {"notes": ["Electronic permittivity ε∞, with the ions held: 3.11. Well below the gap and above the vibrations, the mean gives a refractive index of 1.762. In RPBE, whose gaps are usually too narrow, the least direct gap is only 1.04 eV, so the index and the figures that follow from it may be too large. In our tests r²SCAN's ε∞ was 7% above measurement in GaAs, but 29% in Cu₂O, whose band edge has d states.", "Born charges in e, as means over directions: Cs +1.31, Na +1.58, Fe +3.16, Cl −1.23 (principal values −2.08, −0.80 and −0.80).", "Static permittivity, with the ions free and the cell held: 15.2. Of the 12.1 that the ions add to the mean, 6.74 comes from the vibration at 84 cm⁻¹ (kinetic energy 81% Na and 13% Cl) and 4.37 from that at 49 cm⁻¹ (52% Cs and 37% Cl). The polar vibrations' mean frequency, weighted by what each adds and taken over inverse squares, is 66 cm⁻¹.", "Optical vibrations at Γ, without the longitudinal shift, in cm⁻¹: 40 (×3), 41 (×3), 49* (×3), 84* (×3), 93 (×3), 119 (×2), 144 (×3), 161* (×3), 198* (×3), 248. Those marked * are infrared-active. The lowest one's kinetic energy is 100% Cl, and the highest one's 100% Cl. With the field that a long polar wave brings, the polar vibrations reach 242 cm⁻¹ at most, so the highest frequency is still the 248 of one that isn't polar."], "on_the_method": {"caveats": ["In RPBE, whose gaps are usually too narrow, the least direct gap is only 1.04 eV, so the index and the figures that follow from it may be too large."]}}, "run_times": {"this_calculation": ["Our DFT code, RPBE DFPT Γ-point phonons, permittivity and Born charges with their ground state (20 atoms, 36 k-points, 144-point k-mesh for the field's response in a reduced basis, spin-polarised): 10 min on 16 vCPUs (AMD EPYC)."]}}